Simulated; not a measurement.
{"formula": "Ga5Sn2", "space_group": "C2/m", "property": "Bader charges", "method": {"name": "r²SCAN, with Bader's analysis of the density", "program": "our DFT code", "known_error": "In our tests on over 100 crystals, our DFT code's and VASP's mean charges of an element differed by 0.01 e in the median, and by about 0.3 e at most, in perchlorates, where our DFT code's match a calculation with all the electrons."}, "notes": ["Sites are numbered by element in the order of the structure's list, and are given only where an element's atoms differ by 0.05 e or more.", "A Bader charge is not an oxidation state: in a salt it's usually smaller, and in an alloy it also counts how the atoms share the space.", "Our own script averages the atoms' charges, and gives any maximum of the density on a bond between two like atoms of a non-metal or metalloid to those atoms.", "Electrons between the atoms, as in an electride, count as an atom's unless the density has a maximum there.", "The values leave out spin–orbit coupling.", "The remaining notes are on the crystal's structure and ground state.", "r²SCAN puts grey tin, the reference for Sn, about 0.1 eV per atom too far below white tin, the metal (against the real difference in Mehl et al., arXiv:2010.07168). So a metal's formation energy can be about 0.1 eV too high for each Sn atom, as our fit to measured intermetallics also finds, with a wide scatter. That changes its energy above the hull only where elemental Sn is a competing phase."], "caution": "The crystal's structure or ground state is in some doubt; see the notes after the results.", "values": {"mean_charges_e": {"Ga": -0.04, "Sn": 0.11}, "charges_of_unlike_sites_e": {"Ga1": -0.13, "Ga2": -0.06, "Ga3": 0.02}, "mean_basin_volumes_Å3": {"Ga": 19.8, "Sn": 26.5}}, "structure": {"cell": {"a": 12.438, "b": 4.078, "c": 7.635, "beta": 128.19}, "sites": [["Ga", "2a", 0, 0, 0], ["Ga", "4i", 0.1291, 0, 0.6349], ["Ga", "4i", 0.2307, 0, 0.09], ["Sn", "4i", 0.3756, 0, 0.6569]], "relaxed_in": "r²SCAN", "starting_structure": "a calculated one from the Alexandria database"}, "ground_state": {"method": "r²SCAN", "program": "our DFT code", "energy_above_hull_meV_per_atom": 114, "magnetic_order": "none"}, "notes_on_the_results": {"notes": ["The remaining notes are on the crystal's structure and ground state.", "The crystal's relaxation moved far from the starting structure."]}, "run_times": {"this_property": ["Our DFT code, r²SCAN single point with Bader charges (7 atoms, 576 k-points): 35 s on 4 vCPUs (AMD EPYC)."]}}